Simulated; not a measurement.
{"formula": "PuPtH6", "space_group": "R-3m", "property": "electric field gradients and quadrupole couplings", "method": {"name": "r²SCAN", "program": "dft", "known_error": "These runs use the DFT code's usual PAW data, as the ground state did."}, "notes": ["The gradients are for atoms at rest. Vzz is the tensor's principal value of largest size. A coupling is the size of eQVzz/h, for the isotope's tabulated quadrupole moment Q (Stone, IAEA, INDC(NDS)-0833, 2021).", "Spin–orbit coupling is left out, which can move the gradients at and beside Pu and Pt. In our tests it moved some heavy elements' by next to nothing, and Bi's in Bi₂Se₃ by over half.", "We haven't compared a gradient at Pt with measurement, so the known error doesn't cover it.", "The gradients are those of the magnetic state, whose order, uneven filling of the orbitals or slight distortion can give a site a gradient or an asymmetry that the structure's symmetry forbids. Where it makes a site's atoms differ, the largest is given. An NQR line leaves out the hyperfine field of that order, which would split it.", "Our tests had no ²H.", "The remaining notes are on the crystal's structure and ground state.", "A partly filled 5f shell has several states in r²SCAN, and a calculation can end in one that is up to 0.1 eV per atom above the lowest, with another gap and another ranking of the magnetic orders. In our tests, r²SCAN's volumes for metals with moments on plutonium ran from 6% too small to 10% too large.", "The ground state's moments on plutonium are the spins alone, without the orbital moments that spin–orbit coupling brings. The real moments on plutonium, and their order, may be quite different, and in many such metals they vanish.", "DFT can miss strong correlation in the 5f bands of plutonium, so the real states at the Fermi level may be quite different.", "r²SCAN can give a metal moments that are too large, or that the real one lacks, and can choose the wrong order."], "caution": "Some of these results are doubtful; see the notes after them.", "structure": {"cell": {"a": 4.612, "c": 12.225}, "sites": [["Pu", "3a", 0, 0, 0], ["Pt", "3b", 0, 0, 0.5], ["H", "18h", 0.1621, 0.8379, 0.2428]], "relaxed_in": "r²SCAN", "starting_structure": "a calculated one from the Alexandria database"}, "values": {"sites": {"Pu": {"Vzz_1e21_V_per_m2": null}, "Pt": {"Vzz_1e21_V_per_m2": 2.07, "asymmetry": 0.03, "Vzz_axis": "at 50° to the line to its nearest atom, an H"}, "H": {"Vzz_1e21_V_per_m2": 1.03, "asymmetry": 0.27, "isotope": "2H", "quadrupole_coupling_size_MHz": 0.071, "highest_NQR_line_MHz": 0.058}}}, "ground_state": {"method": "r²SCAN", "program": "dft", "energy_above_hull_meV_per_atom": 0, "magnetic_order": "antiferromagnetic"}, "notes_on_the_results": {"notes": ["In 10²¹ V/m², Vzz comes out as +35.5 (asymmetry 0.43) at Pu. That isn't given as a value, since the f shell may be partly filled, and this calculation can't be relied on for which of its orbitals are filled.", "By Löwdin's projections in the DFT code, Pt's d orbitals hold 8.70 electrons, and dxy + dx²−y² − (dxz + dyz)/2 − dz² is 0.00, with z along the axis of Vzz. These counts move charge from anions to cations, so they compare only between sites with like neighbours, and to about 0.03 electron. A positive imbalance makes Vzz more positive, but uneven p orbitals, which aren't counted, often outweigh it.", "The gradient at Pt is what is left of large parts that cancel.", "At H, a coarser mesh of k-points may change the gradient by up to a quarter, or by 0.04 × 10²¹ V/m² where it is small."]}, "run_times": {"this_property": ["r²SCAN single point with electric field gradients (16 atoms, 1,260 k-points, spin-polarised): 84 s on 16 vCPUs (Intel Xeon).", "r²SCAN single point with electric field gradients on a coarser k-mesh as a check (16 atoms, 576 k-points, spin-polarised): 2.4 min on 4 vCPUs (Intel Xeon).", "r²SCAN single point (16 atoms, 800 k-points, spin-polarised): 71 s on 16 vCPUs (Intel Xeon).", "Together these used 51 vCPU-minutes."]}}